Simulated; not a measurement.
{"formula": "Ce2PH4", "space_group": "R-3m", "property": "magnetic ground state among collinear orders", "method": {"name": "r²SCAN", "program": "dft", "known_error": "On compounds of Ce, Yb and the actinides in our tests, it told rightly whether a magnet has a net moment or is an antiferromagnet in 29 of 41, and gave moments to 30 of 43 that have no magnetic order. Its competing phases and elements may have used any of our builds. Put on one zero, their energies agreed within 0.13 meV per atom in nine of ten, but about one magnetic run in fifty ended in another state."}, "notes": ["The moments are spins alone, and a site's is that within a sphere whose radius is about 0.4 of its atom's shortest bond.", "r²SCAN leaves the 4f electron of trivalent Ce at the Fermi level, which can make an insulator a metal. A partly filled 4f shell has several states in r²SCAN, and a calculation can end in one that is up to 0.1 eV per atom above the lowest.", "r²SCAN can give a metal moments that are too large, or that the real one lacks, and can choose the wrong order.", "The moment on Ce is the spin alone, without the orbital moment, which opposes the spin and is usually larger."], "caution": "Some of these results are doubtful; see the notes after them.", "structure": {"cell": {"a": 3.908, "c": 21.22}, "sites": [["Ce", "6c", 0, 0, 0.2475], ["P", "3a", 0, 0, 0], ["H", "6c", 0, 0, 0.1351], ["H", "6c", 0, 0, 0.4323]], "relaxed_in": "r²SCAN", "starting_structure": "a calculated one from the Alexandria database"}, "values": {"magnetic_order": "antiferromagnetic", "kind_of_order_is_decided_in_this_method": false, "net_moment_μB_per_formula_unit": 0.0, "site_moments_μB": {"Ce": [0.53, -0.53]}, "list_of_orders_from_another_structure_or_filling": [{"order": "the ground state's order (spins opposed in 2/3 of the Ce–Ce pairs at 3.91 Å, 2/3 at 4.12 Å, 1/3 at 4.29 Å and 1/3 at 5.68 Å)", "energy_meV_per_magnetic_atom": -39}, {"order": "spins opposed in 2/3 of the Ce–Ce pairs at 3.91 Å, 2/3 at 4.12 Å, 2/3 at 4.29 Å and 1/3 at 5.68 Å", "energy_meV_per_magnetic_atom": -38}, {"order": "spins opposed in 2/3 of the Ce–Ce pairs at 3.91 Å, 1/3 at 4.12 Å, 2/3 at 4.29 Å and 2/3 at 5.68 Å", "energy_meV_per_magnetic_atom": -38}, {"order": "spins opposed in 2/3 of the Ce–Ce pairs at 3.91 Å, 1/3 at 4.12 Å, 2/3 at 4.29 Å and all at 5.68 Å", "energy_meV_per_magnetic_atom": -37}, {"order": "parallel spins", "energy_meV_per_magnetic_atom": 0}]}, "ground_state": {"method": "r²SCAN", "program": "dft", "energy_above_hull_meV_per_atom": 32}, "notes_on_the_results": {"notes": ["By their coarse meshes of k-points, the list's energies can be several meV off.", "The magnetic order is undecided, since the lowest states are too close to rank with confidence. One of them has a net moment of 1.0 μB per formula unit, and the values are for another. Spins are opposed in 2/3 of the Ce–Ce pairs at 3.91 Å and in 2/3 at 4.11 Å.", "This is the lowest state found from 12 collinear starts. The list's distances and energies, per Ce, are from rougher runs with fewer k-points, on the structure to which parallel spins first relaxed. With the two compared states relaxed and with the full k-points, this state lies 0.8 meV per Ce below parallel spins. The list leaves out further states, from −34 up.", "Parallel spins gain 35 meV per Ce by a distortion that changes the crystal's symmetry, to which an opposed order led, and the comparison allows for that. Much of that gain may come from another filling of the f orbitals, and not from the atoms' moves.", "The list is from before parallel spins gained 35 meV per Ce, so its differences hold much of that gain, and aren't couplings of the spins."]}}